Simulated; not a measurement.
{"formula": "CaCoF5", "space_group": "C2/m", "property": "relaxed structure and formation energy", "method": {"name": "r²SCAN+U (U = 2.3 eV on Co)", "program": "dft", "known_error": "On oxides and halides with a U in our tests, it missed measured formation enthalpies by 0.03 eV per atom and volumes by 1% on average. Its competing phases and elements may have used any of our builds. Put on one zero, their energies agreed within 0.13 meV per atom in nine of ten, but about one magnetic run in fifty ended in another state."}, "notes": ["The hull is built from a list of measured and predicted phases of these elements, in the same method. Most of those were relaxed by a learned potential and then loosely by DFT, which in a few left the potential's cell as it was.", "The energies of the metals with a U, and of O₂, F₂ and Cl₂, each have a shift that is fitted to measured formation enthalpies.", "In our tests on fluorides of Cr and Co, the method favoured the metal's higher valence by about 0.2 eV per metal atom, which bears on the energy above the hull.", "A label such as F1 counts that element's sites, in the structure's order.", "The formation energy is relative to fcc Ca, Co's fitted energy and F₂'s fitted energy.", "Its gap is called direct or indirect in the zone of the magnetic cell, which is twice as large as the crystal's primitive cell and folds its bands.", "In our tests on five chlorides and bromides, the gap in r²SCAN with a U was up to 1.5 eV too narrow. We have tested no fluoride, whose gap may be several eV too narrow.", "r²SCAN+U can choose the wrong magnetic order, or give one to a crystal that really has none."], "caution": "Some of these results are doubtful; see the notes after them.", "values": {"formation_energy_eV_per_atom": -3.032, "energy_above_hull_meV_per_atom": 23, "band_gap_eV": 2.86, "gap_is_direct": false, "least_direct_gap_eV": 2.91, "density_g_per_cm3": 3.17, "volume_Å3_per_atom": 14.52, "magnetic_order": "antiferromagnetic", "kind_of_order_is_decided_in_this_method": true, "net_moment_μB_per_formula_unit": 0.0, "dimensions_of_bonding": 3, "is_polar": false, "nearest_neighbours_Å": {"Co–F": 1.84, "Ca–F": 2.22}, "neighbours": {"Ca": "6 F (2 at 2.22 and 4 at 2.33 Å) [CaF₆ octahedron, angles 68 to 112°]", "Co": "6 F (2 at 1.84, 2 at 1.93 and 2 at 1.95 Å) [CoF₆ octahedron]", "F1": "2 Co at 1.93 Å (180° apart)", "F2": "1 Co at 1.84 Å and 1 Ca at 2.22 Å", "F3": "1 Co at 1.95 Å and 2 Ca at 2.33 Å"}, "shortest_distances_of_other_pairs_Å": {"Ca–Co": 3.78, "Ca–Ca": 3.85, "Co–Co": 3.85}, "lowest_mixture_of_other_formulas": [{"formula": "CoF3", "space_group": "C2/c", "share_of_atoms": 0.571, "formation_energy_eV_per_atom": -2.131}, {"formula": "CaF2", "space_group": "Fm-3m", "share_of_atoms": 0.429, "formation_energy_eV_per_atom": -4.259, "structure_is_from": "the Materials Project"}], "energy_above_that_mixture_meV_per_atom": 10}, "structure": {"cell": {"a": 10.341, "b": 3.854, "c": 6.508, "beta": 128.37}, "sites": [["Ca", "2a", 0, 0, 0], ["Co", "2d", 0, 0.5, 0.5], ["F", "2c", 0, 0, 0.5], ["F", "4i", 0.2735, 0, 0.289], ["F", "4i", 0.4896, 0, 0.1899]], "relaxed_in": "r²SCAN+U (U = 2.3 eV on Co)", "before_relaxation": {"source": "a calculated one from the Open Quantum Materials Database", "space_group": "P-1", "cell": {"a": 3.865, "b": 5.046, "c": 5.175, "alpha": 69.24, "beta": 69.76, "gamma": 69.6}, "sites": [["Ca", "1a", 0, 0, 0], ["Co", "1h", 0.5, 0.5, 0.5], ["F", "1g", 0, 0.5, 0.5], ["F", "2i", 0.2805, 0.6159, 0.8311], ["F", "2i", 0.413, 0.9068, 0.2752]]}}, "notes_on_the_results": {"notes": ["DFT reaches this structure both by itself and after a learned potential has taken the relaxation's first steps. No distortion of lower symmetry was looked for, except any that an order of spins or orbitals brings, so the crystal may be unstable against one.", "The crystal's relaxation began in space group P-1 with 7 atoms in the primitive cell, and ended within 0.03 Å of the higher symmetry of space group C2/m.", "Through its 6 F, Ca shares edges with 2 Ca, and corners with 6 Co. Through its 6 F, Co shares corners with 6 Ca and 2 Co (Co–F–Co 180°).", "The crystal lies 23 meV per atom above another structure of this formula, one from OQMD in space group C2/c. That structure has a formation energy of −3.055 eV per atom and 14.2 Å³ per atom, and is listed with 14 atoms in its primitive cell. On its own mesh of k-points, that structure's gap is 2.6 eV in r²SCAN+U (a full calculation may find another magnetic order, and a gap that differs by about 1 eV).", "Occupations of the d shells' natural orbitals, out of 1 for each spin, with U = 2.3 eV on Co: Co, majority 1.00, 0.99 × 4 and minority 1.00, 0.30, 0.18, 0.12 × 2.", "The electrons with a U may settle in several states, and this is the lowest that a search found in this cell."]}, "run_times": {"relaxation_and_ground_state": ["The learned potential PET-OMat, first guess at the structure, which DFT may not use (7 atoms): 12 s on 4 vCPUs (AMD EPYC).", "r²SCAN+U single point, 13 runs: from 7 s (7 atoms, 96 k-points, light settings) to 16 s (14 atoms, 48 k-points, spin-polarised, light settings) on 4 vCPUs, summing to 2.6 min.", "r²SCAN+U single point, 8 runs (spin-polarised, light settings): from 4 s (14 atoms, 54 k-points) to 21 s (14 atoms, 192 k-points) on 16 vCPUs (AMD EPYC), summing to 84 s.", "r²SCAN+U search for the lowest filling of the orbitals, 3 runs (spin-polarised, light settings): from 8 s (7 atoms, 24 k-points) to 10 s (14 atoms, 18 k-points) on 4 vCPUs (AMD EPYC), summing to 27 s.", "r²SCAN+U relaxation, 8 runs (spin-polarised): from 7 s (7 atoms, 60 k-points, 2 steps) to 26 s (14 atoms, 225 k-points, 2 steps) on 16 vCPUs, summing to 2.2 min.", "r²SCAN+U relaxation, 2 runs (7 atoms, 96 k-points): 21 s (11 steps) and 25 s (12 steps) on 4 vCPUs (AMD EPYC).", "r²SCAN+U single point (7 atoms, 96 k-points, spin-polarised): 45 s on 4 vCPUs (AMD EPYC).", "r²SCAN+U single point with band energies, 3 runs (14 atoms, 225 k-points, spin-polarised): from 19 s (bands at 15 k-points) to 27 s (bands at 88 k-points) on 16 vCPUs (AMD EPYC), summing to 70 s.", "Together these used 95 vCPU-minutes."]}}